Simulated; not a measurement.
{"formula": "Ba2SnGeN", "space_group": "P2_1/m", "property": "Mössbauer parameters", "of": {"nucleus": "119Sn"}, "method": {"name": "r²SCAN+rVV10", "program": "dft", "known_error": "In our tests its isomer shifts missed 27 measured ones by 0.12 mm/s on average, and its splittings were typically a quarter off, and too large for tin(II)."}, "notes": ["The parameters are for atoms at rest. Velocities are for the γ ray of 23.87 keV. The splitting has the sign of eQVzz, for the excited level's tabulated quadrupole moment Q of −132 mb (Stone, IAEA, INDC(NDS)-0833, 2021).", "The isomer shift is against CaSnO₃ or SnO₂, from the density at the nucleus by a straight line that is fitted to the measured shifts of 27 sites. How well it ranks similar crystals hasn't been tested.", "Spin–orbit coupling is left out, which can move the gradients at and beside Sn. In our tests it moved some heavy elements' by next to nothing, and Bi's in Bi₂Se₃ by over half.", "Where the asymmetry is near 1, the signs and Vzz's axis say little."], "values": {"sites": {"Sn": {"isomer_shift_mm_per_s": 2.12, "quadrupole_splitting_mm_per_s": 1.6, "Vzz_1e21_V_per_m2": -17.5, "asymmetry": 0.81, "Vzz_axis": "at 79° to its shortest bond (to Ge)"}}}, "structure": {"cell": {"a": 7.212, "b": 4.304, "c": 9.904, "beta": 110.47}, "sites": [["Ba", "2e", 0.2089, 0.25, 0.4667], ["Ba", "2e", 0.2126, 0.25, 0.8673], ["Sn", "2e", 0.6854, 0.25, 0.8112], ["Ge", "2e", 0.5454, 0.25, 0.2807], ["N", "2e", 0.8194, 0.25, 0.3302]], "relaxed_in": "r²SCAN+rVV10", "starting_structure": "a calculated one from the Alexandria database"}, "ground_state": {"method": "r²SCAN+rVV10", "program": "dft", "energy_above_hull_meV_per_atom": 39, "magnetic_order": "none"}, "notes_on_the_results": {"notes": ["By Löwdin's projections, Sn's valence shell holds 1.40 s and 2.86 p electrons, of which the p orbital along the axis of Vzz holds 1.14 electrons, and the two across it 0.86 each on average. These counts move charge from anions to cations, so they compare only between sites with like neighbours, and to about 0.03 electron. In our tests such counts followed large changes of a gradient, but not always those of about 10%. In a few test crystals an s electron was worth about +3.6 mm/s of shift, and a p electron −0.4."]}, "run_times": {"this_property": ["r²SCAN+rVV10 single point with electric field gradients, 2 runs (10 atoms): 25 s (700 k-points) and 39 s (1,344 k-points) on 16 vCPUs (AMD EPYC).", "r²SCAN+rVV10 single point (10 atoms, 320 k-points): 15 s on 16 vCPUs (AMD EPYC).", "Together these used 21 vCPU-minutes."]}}